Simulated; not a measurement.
{"formula": "Ca4Ru", "space_group": "Ibam", "property": "relaxed structure and formation energy", "method": {"name": "r²SCAN+rVV10", "program": "dft", "known_error": "On layered crystals in our tests, it missed measured formation enthalpies by 0.08 eV per atom and volumes by 1.9% on average. Its competing phases and elements may have used any of our builds. Put on one zero, their energies agreed within 0.13 meV per atom in nine of ten, but about one magnetic run in fifty ended in another state."}, "notes": ["A learned potential took the relaxation's first steps, and DFT finished it. No distortion of lower symmetry was looked for, except any that an order of spins or orbitals brings, so the crystal may be unstable against one.", "The hull is built from a list of measured and predicted phases of these elements, in the same method. Most of those were relaxed by a learned potential and then loosely by DFT, which in a few left the potential's cell as it was.", "In our tests the cohesive energies of 22 transition metals missed by 0.4 eV per atom on average, and a compound carries its elements' errors in proportion.", "The states at the Fermi level are averaged over about 0.1 eV.", "A label such as Ca1 counts that element's sites, in the structure's order.", "The formation energy is relative to fcc Ca and hcp Ru.", "Our list of phases has no other structure of this formula, so none was compared."], "caution": "Some of these results are doubtful; see the notes after them.", "values": {"formation_energy_eV_per_atom": 0.1, "energy_above_hull_meV_per_atom": 100, "cohesive_energy_eV_per_atom": 3.01, "band_gap_eV": 0.0, "states_at_fermi_level_per_eV_per_atom": 0.79, "unenhanced_sommerfeld_coefficient_mJ_per_K2_per_mol_of_atoms": 1.86, "density_g_per_cm3": 2.59, "volume_Å3_per_atom": 33.58, "magnetic_order": "none", "dimensions_of_bonding": 2, "is_polar": false, "nearest_neighbours_Å": {"Ca–Ru": 2.89}, "neighbours": {"Ca1": "2 Ru at 2.97 Å (66° apart) and 7 Ca at 3.42 to 3.89 Å", "Ca2": "2 Ru at 2.89 Å (68° apart) and 5 Ca at 3.42 to 3.64 Å", "Ru": "8 Ca (4 at 2.89 and 4 at 2.97 Å) and 2 Ru at 3.23 Å"}, "lowest_mixture_of_other_formulas": [{"formula": "Ca", "share_of_atoms": 0.8}, {"formula": "Ru", "share_of_atoms": 0.2}], "energy_above_that_mixture_meV_per_atom": 100}, "structure": {"cell": {"a": 7.249, "b": 14.322, "c": 6.469}, "sites": [["Ca", "8j", 0.1421, 0.1583, 0], ["Ca", "8j", 0.2024, 0.4279, 0], ["Ru", "4a", 0, 0, 0.25]], "relaxed_in": "r²SCAN+rVV10", "before_relaxation": {"source": "a calculated one from the Alexandria database", "space_group": "Ibam", "cell": {"a": 7.271, "b": 14.411, "c": 6.467}, "sites": [["Ca", "8j", 0.1419, 0.1588, 0], ["Ca", "8j", 0.2004, 0.4276, 0], ["Ru", "4a", 0, 0, 0.25]]}}, "notes_on_the_results": {"notes": ["The strongest bonds, judged by their lengths, form layers, and the shortest contact between those is Ca–Ca at 3.89 Å.", "The relaxed crystal is itself among the listed phases, one from Alexandria.", "No lower state came from starting with parallel or opposed spins.", "The Ca–Ca contact of 3.89 Å isn't counted as a bond, but is at most 5% longer than the bonds in Ca metal, so the crystal's bonding may well be three-dimensional after all."]}, "run_times": {"relaxation_and_ground_state": ["The learned potential PET-MAD, first guess at the structure, which DFT may not use (10 atoms): 10 s on 4 vCPUs (Intel Xeon).", "r²SCAN+rVV10 single point, 3 runs (10 atoms): from 10 s (96 k-points, light settings) to 37 s (32 k-points, spin-polarised) on 4 vCPUs (AMD EPYC), summing to 59 s.", "r²SCAN+rVV10 single point, 8 runs: from 9 s (10 atoms, 256 k-points) to 58 s (20 atoms, 64 k-points, spin-polarised, light settings) on 16 vCPUs (AMD EPYC), summing to 3.2 min.", "r²SCAN+rVV10 relaxation, 2 runs (10 atoms): 12 s (256 k-points, 3 steps) and 14 s (120 k-points, 5 steps) on 16 vCPUs (AMD EPYC).", "r²SCAN+rVV10 single point with band energies (10 atoms, 128 k-points, bands at 115 k-points): 14 s on 16 vCPUs (AMD EPYC).", "Together these used 66 vCPU-minutes."]}}